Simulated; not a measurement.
{"formula": "Pd2AgGa8", "space_group": "C2/m", "property": "Bader charges", "method": {"name": "r²SCAN, with Bader's analysis of the density", "program": "our DFT code", "known_error": "In our tests on over 100 crystals, our DFT code's and VASP's mean charges of an element differed by 0.01 e in the median, and by about 0.3 e at most, in perchlorates, where our DFT code's match a calculation with all the electrons."}, "notes": ["Sites are numbered by element in the order of the structure's list, and are given only where an element's atoms differ by 0.05 e or more.", "A Bader charge is not an oxidation state: in a salt it's usually smaller, and in an alloy it also counts how the atoms share the space.", "Our own script averages the atoms' charges, and gives any maximum of the density on a bond between two like atoms of a non-metal or metalloid to those atoms.", "Electrons between the atoms, as in an electride, count as an atom's unless the density has a maximum there."], "structure": {"cell": {"a": 12.415, "b": 4.37, "c": 9.326, "beta": 129.56}, "sites": [["Pd", "4i", 0.0713, 0, 0.7784], ["Ag", "2a", 0, 0, 0], ["Ga", "4i", 0.1429, 0, 0.586], ["Ga", "4i", 0.2111, 0, 0.3722], ["Ga", "4i", 0.2801, 0, 0.1407], ["Ga", "4i", 0.474, 0, 0.8042]], "relaxed_in": "r²SCAN", "starting_structure": "a calculated one from the Alexandria database"}, "values": {"mean_charges_e": {"Pd": -0.77, "Ag": -0.27, "Ga": 0.23}, "charges_of_unlike_sites_e": {"Ga1": 0.23, "Ga2": 0.01, "Ga3": 0.38, "Ga4": 0.29}, "mean_basin_volumes_Å3": {"Pd": 19.8, "Ag": 18.5, "Ga": 17.1}}, "ground_state": {"method": "r²SCAN", "program": "our DFT code", "energy_above_hull_meV_per_atom": 84, "magnetic_order": "none"}, "run_times": {"this_property": ["Our DFT code, r²SCAN single point with Bader charges (11 atoms, 480 k-points): 29 s on 16 vCPUs (Intel Xeon)."]}}